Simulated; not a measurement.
{"formula": "Li3SbS3", "space_group": "Pna2_1", "property": "lattice thermal conductivity", "of": {"temperature_K": 600}, "method": {"name": "the phonons' Boltzmann equation with three-phonon, four-phonon and isotope scattering, and wave-like tunnelling between branches, on forces from r²SCAN", "program": "The DFT code, phono3py 4.13 and FourPhonon 1.3, with our own scripts for the force constants", "known_error": "In our tests near 300 K, some in PBEsol, crystals that were too anharmonic for this method or had imaginary modes came out at 0.3 to 4 times the measured value."}, "notes": ["The crystal is taken as perfectly ordered, and any mixing of its elements on one kind of site, as in a solid solution, would usually lower the conductivity, and greatly if their masses differ widely.", "An element's sites are numbered in the order in which the structure lists them.", "Wavevectors q are in the reciprocal axes of the conventional cell.", "The values leave out spin–orbit coupling.", "The remaining notes are on the crystal's structure and ground state.", "The gap in r²SCAN is typically 20 to 30% too narrow, by our tests."], "caution": "Some of these results are doubtful; see the notes after them.", "structure": {"cell": {"a": 8.005, "b": 6.796, "c": 10.128}, "sites": [["Li", "4a", 0.06, 0.0436, 0], ["Li", "4a", 0.0888, 0.3458, 0.4585], ["Li", "4a", 0.2431, 0.3747, 0.1588], ["Sb", "4a", 0.2368, 0.3948, 0.7751], ["S", "4a", 0.0368, 0.1384, 0.2663], ["S", "4a", 0.1607, 0.696, 0.4583], ["S", "4a", 0.178, 0.7041, 0.0818]], "relaxed_in": "r²SCAN", "starting_structure": "a calculated one from the Materials Project"}, "values": {"conductivity_W_per_m_K": null}, "ground_state": {"method": "r²SCAN", "program": "dft", "energy_above_hull_meV_per_atom": 0, "magnetic_order": "none"}, "notes_on_the_results": {"notes": ["The conductivity isn't settled, since in displacements as large as thermal motion's at 600 K the cubic forces are 32.1% of the harmonic ones, and we trust force constants of the lattice at rest only up to 30%. The fitted force constants give no imaginary phonon.", "Its phonons' widths are on average 36.4% of their frequencies, counting none as over 100%, where we trust this perturbation theory only up to 8%. Without four-phonon scattering, whose calculated rates are unsure once they are so high, the mean width would be 12.5%. The solution itself came to 0.51 W/(m K), as a mean over directions. That and the figures below may be far off, and count as no values. In our tests, crystals that were too anharmonic mostly came out at 0.4 to 0.9 times their measured conductivities, but CuI at 4 times. The force constants were fitted to the forces in 70 randomly displaced supercells, with Born charges found by perturbation theory with r²SCAN.", "By direction, the solution came to 0.45 W/(m K) along a, 0.56 along b and 0.52 along c.", "The heat capacity is 2.04 MJ/(m³ K). In displacements as large as classical thermal motion's, the cubic forces are 32% of the harmonic ones. The strongest bonds set that figure, which says little of a loosely held atom. Over all the modes, most of which carry little heat, the phonons' widths are on average 36.4% of their frequencies, and would be 12.5% without four-phonon scattering. Four-phonon collisions make 38% of the scattering of those that carry the heat.", "Half of the heat is carried by phonons below 34 cm⁻¹, and nine tenths below 195, in a spectrum that reaches 444. Half is carried by free paths of over 3.1 nm, in modes that hold 0.36% of the heat capacity. Half is carried by phonons that are faster than 2.1 km/s, and half by those that live longer than 1.3 ps. These medians follow whichever modes still carry the heat, so more scattering can raise them.", "By frequency, in steps of 50 cm⁻¹ from zero, the shares of the heat are 76, 11, 2, 2, 2, 1 and 3%, with 5% above 350. By branch, counted from the lowest at each wavevector, the first 6 carry 28, 25, 24, 2, 2 and 1%, and the other 78 together 18%.", "These are the 8 modes with the largest shares of the heat on this mesh of 175 wavevectors, each with its number of equivalent wavevectors, its frequency, speed and lifetime, and their joint share: branch 3 at q = (0, 1/7, 0), ×2, 34 cm⁻¹, 4.5 km/s, 3.9 ps, 8.8%; branch 1 at q = (0, 1/7, 0), ×2, 15 cm⁻¹, 2.1 km/s, 8.3 ps, 4.1%; branch 3 at q = (0, 1/7, 1/5), ×4, 41 cm⁻¹, 3.8 km/s, 1.4 ps, 3.9%; branch 3 at q = (1/5, 0, 0), ×2, 29 cm⁻¹, 3.2 km/s, 2.6 ps, 3.5%; branch 1 at q = (0, 1/7, 1/5), ×4, 23 cm⁻¹, 2.3 km/s, 3.3 ps, 3.3%; branch 2 at q = (0, 0, 1/5), ×2, 17 cm⁻¹, 2.6 km/s, 4.9 ps, 3.3%; branch 2 at q = (1/5, 1/7, 0), ×4, 27 cm⁻¹, 2.3 km/s, 2.8 ps, 3.2%; branch 2 at q = (1/5, 0, 1/5), ×4, 23 cm⁻¹, 2.1 km/s, 2.9 ps, 2.7%. The modes nearest Γ also stand for the longer waves that the mesh misses, so their shares, and those of the lowest frequencies, depend on the mesh. The four-phonon rates are sampled at random, so the lifetime and share of a mode that is scattered mostly that way can be far off.", "It would be 23% higher without four-phonon scattering, the same with one isotope of each element, and the same by relaxation times, which treat every collision as resisting the flow. Tunnelling between modes gives 73% of it, or 0.37 W/(m K), which is left out of the shares of the heat above. Our own correction for the longest sound waves, which phono3py's mesh samples poorly, gives 6% of the conductivity. In grains of 100 nm, whose walls scatter every phonon, it is 0.50 W/(m K), or 98% as much. That includes 0.37 W/(m K) of tunnelling, which was calculated again with the walls' scattering added to the modes' widths. Of the heat in those grains, tunnelling aside, half is carried below 36 cm⁻¹ and nine tenths below 206, and the lowest three branches carry 75%. With tunnelling, the conductivity within such a grain is 0.44 W/(m K) along a, 0.55 along b and 0.52 along c. Tunnelling isn't calculated again for the mean values without four-phonon scattering and with one isotope of each element, but is held at 0.37 W/(m K).", "By the fitted force constants, the lowest optical mode at Γ is 56 cm⁻¹, moving the atoms mostly along b, with 68% of its kinetic energy on Sb and 28% on S (12% on S3); and the lowest mode of the waves that double the cell, at q = (0, 0, 1/2), is 38 cm⁻¹, moving the atoms mostly along b, with 53% of its kinetic energy on Sb and 38% on S (13% on S2 and 13% on S3). Under 40 cm⁻¹ the fit can be off by tens of cm⁻¹, and can hide a weak instability. A mode can be low because its atoms are heavy, so these shares needn't show which atom is held most loosely.", "At 600 K its phonons are strongly damped. Heat then also shifts their frequencies, which is left out, and can change the value by a third or more.", "A separate calculation of its harmonic spectrum, by frozen waves, found no imaginary mode at its own wavevectors.", "The remaining notes are on the crystal's structure and ground state.", "Learned potentials relaxed some other structures of this formula and put them higher, and DFT didn't calculate them, so one may still be lower."]}, "run_times": {"this_property": ["Drawing of randomly displaced supercells: 4 s on 4 vCPUs (AMD EPYC).", "r²SCAN single point, 74 runs: from 9 s (84 atoms, 4 k-points) to 39 s (140 atoms, 9 k-points) on 16 vCPUs, summing to 22 min.", "r²SCAN DFPT permittivity and Born charges with their ground state (28 atoms, 36 k-points, further k-points of its own for the field's response): 41 s on 16 vCPUs (AMD EPYC).", "phono3py and FourPhonon, phonon Boltzmann transport with three-phonon scattering and randomly sampled four-phonon processes, after a fit of force constants to given forces (28 atoms, 175 three-phonon q-points): 8.4 min on 16 vCPUs (AMD EPYC).", "Together these used 8.3 vCPU-hours."]}}